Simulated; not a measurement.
{"formula": "Mn2FeAl", "space_group": "Pmm2", "property": "altermagnetism and spin splitting", "method": {"name": "r²SCAN", "program": "dft", "known_error": "Its classing of a given order agreed with a second analysis for all 137 antiferromagnets in our tests, so it is as sure as the calculated order and structure."}, "notes": ["These values belong to the calculated collinear order, which may well not be the real one, and another order would have others.", "The remaining notes are on the crystal's structure and ground state.", "r²SCAN puts the magnetic metals Cr, Fe and Co too low in energy beside many of their compounds, so one that has been made can seem unstable, most of all where that element is among its competing phases.", "r²SCAN can give a metal moments that are too large, or that the real one lacks, and can choose the wrong order.", "r²SCAN's large moments on Mn made several metals' volumes over 5% too large in our tests."], "structure": {"cell": {"a": 2.898, "b": 3.309, "c": 5.533}, "sites": [["Mn", "1a", 0, 0, 0], ["Mn", "1d", 0.5, 0.5, 0.2423], ["Fe", "1a", 0, 0, 0.5], ["Al", "1d", 0.5, 0.5, 0.7217]], "relaxed_in": "r²SCAN", "starting_structure": "a calculated one from the Alexandria database"}, "values": {"is_altermagnet": false, "largest_spin_moment_within_a_sphere_μB": 3.45}, "ground_state": {"method": "r²SCAN", "program": "dft", "energy_above_hull_meV_per_atom": 42, "magnetic_order": "antiferromagnetic"}, "notes_on_the_results": {"notes": ["In the calculated order, spins are opposed in all of the Mn1–Mn2 pairs at 2.58 Å and in none of the Fe–Mn2 pairs at 2.62 Å. An element's sites are numbered as they come in the structure. The real crystal's pattern can be another.", "It isn't an altermagnet, since a translation takes one spin's atoms to the other's, which makes the two spins' bands the same at every k-point. None of the orders that were searched is one."]}}